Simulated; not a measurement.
{"formula": "EuMo(PO4)2", "space_group": "P-1", "property": "electric field gradients and quadrupole couplings", "method": {"name": "r²SCAN+U (U = 2.7 eV on Mo)", "program": "dft", "known_error": "In our tests on 74 crystals, none a known magnet or with a U, 83 quadrupole couplings lay typically 10% from the measured ones, but small ones can be far off, and in four salts with nearly degenerate d orbitals Fe's Mössbauer splittings were mostly 1.6 to 3 times too large."}, "notes": ["The gradients are for atoms at rest. Vzz is the tensor's principal value of largest size. A coupling is the size of eQVzz/h, for the isotope's tabulated quadrupole moment Q (Stone, IAEA, INDC(NDS)-0833, 2021). A site's number counts its element's sites in the structure's order.", "Spin–orbit coupling is left out, which can move the gradients at and beside Eu. In our tests it moved some heavy elements' by next to nothing, and Bi's in Bi₂Se₃ by over half.", "The gradients are those of the magnetic state, whose order, uneven filling of the orbitals or slight distortion can give a site a gradient or an asymmetry that the structure's symmetry forbids. Where it makes a site's atoms differ, the largest is given. An NQR line leaves out the hyperfine field of that order, which would split it.", "The remaining notes are on the crystal's structure and ground state.", "r²SCAN can make the volume of a compound of divalent Eu 5% too small. It also binds trivalent Eu too weakly, by about 0.6 eV for each Eu atom beyond its usual error, in our test against measurement.", "r²SCAN+U can choose the wrong magnetic order, or give one to a crystal that really has none."], "caution": "Some of these results are doubtful; see the notes after them.", "structure": {"cell": {"a": 4.843, "b": 7.312, "c": 8.788, "alpha": 91.27, "beta": 97.17, "gamma": 92.08}, "sites": [["Eu", "2i", 0.2359, 0.4863, 0.2264], ["Mo", "2i", 0.2652, 0.9891, 0.2641], ["P", "2i", 0.1928, 0.7646, 0.5711], ["P", "2i", 0.2989, 0.2211, 0.9379], ["O", "2i", 0.097, 0.218, 0.3711], ["O", "2i", 0.1039, 0.067, 0.8672], ["O", "2i", 0.1598, 0.7558, 0.3922], ["O", "2i", 0.1882, 0.4138, 0.9272], ["O", "2i", 0.316, 0.5896, 0.6336], ["O", "2i", 0.3584, 0.9438, 0.6177], ["O", "2i", 0.3643, 0.1908, 0.1127], ["O", "2i", 0.4302, 0.7784, 0.1393]], "relaxed_in": "r²SCAN+U (U = 2.7 eV on Mo)", "starting_structure": "a calculated one, made by putting other elements into a structure from the Materials Project or the Crystallography Open Database and relaxing it with the learned potential PET-OMat"}, "values": {"sites": {"Eu": {"Vzz_1e21_V_per_m2": null}, "Mo": {"Vzz_1e21_V_per_m2": 9.36, "asymmetry": 0.44, "isotope": "95Mo", "quadrupole_coupling_size_MHz": 4.98, "highest_NQR_line_MHz": 1.44}, "P1": {"Vzz_1e21_V_per_m2": -1.97, "asymmetry": 0.1}, "P2": {"Vzz_1e21_V_per_m2": -1.49, "asymmetry": 0.39}, "O1": {"Vzz_1e21_V_per_m2": 9.07, "asymmetry": 0.43, "Vzz_axis": "towards a neighbouring P", "isotope": "17O", "quadrupole_coupling_size_MHz": 5.62, "highest_NQR_line_MHz": 1.63}, "O2": {"Vzz_1e21_V_per_m2": 9.5, "asymmetry": 0.11, "Vzz_axis": "towards a neighbouring P", "isotope": "17O", "quadrupole_coupling_size_MHz": 5.88, "highest_NQR_line_MHz": 1.76}, "O3": {"Vzz_1e21_V_per_m2": 8.66, "asymmetry": 0.61, "Vzz_axis": "at 12° to its shortest bond (to P)", "isotope": "17O", "quadrupole_coupling_size_MHz": 5.36, "highest_NQR_line_MHz": 1.51}, "O4": {"Vzz_1e21_V_per_m2": 7.43, "asymmetry": 0.32, "Vzz_axis": "towards a neighbouring P", "isotope": "17O", "quadrupole_coupling_size_MHz": 4.6, "highest_NQR_line_MHz": 1.35}, "O5": {"Vzz_1e21_V_per_m2": 8.06, "asymmetry": 0.23, "Vzz_axis": "towards a neighbouring P", "isotope": "17O", "quadrupole_coupling_size_MHz": 4.99, "highest_NQR_line_MHz": 1.48}, "O6": {"Vzz_1e21_V_per_m2": 9.19, "asymmetry": 0.27, "Vzz_axis": "towards a neighbouring P", "isotope": "17O", "quadrupole_coupling_size_MHz": 5.69, "highest_NQR_line_MHz": 1.68}, "O7": {"Vzz_1e21_V_per_m2": 9.14, "asymmetry": 0.35, "Vzz_axis": "towards a neighbouring P", "isotope": "17O", "quadrupole_coupling_size_MHz": 5.66, "highest_NQR_line_MHz": 1.66}, "O8": {"Vzz_1e21_V_per_m2": 8.97, "asymmetry": 0.43, "Vzz_axis": "towards a neighbouring P", "isotope": "17O", "quadrupole_coupling_size_MHz": 5.55, "highest_NQR_line_MHz": 1.61}}}, "ground_state": {"method": "r²SCAN+U", "program": "dft", "energy_above_hull_meV_per_atom": 8, "magnetic_order": "ferromagnetic"}, "notes_on_the_results": {"notes": ["In 10²¹ V/m², Vzz comes out as −16.0 (asymmetry 0.51) at Eu. That isn't given as a value, since the f shell isn't half full, and this calculation can't be relied on for which of its orbitals are filled.", "By Löwdin's projections, O2's p orbital along the axis of Vzz holds 1.54 electrons, and the two across it 1.77 each on average; O6's p orbital along the axis of Vzz holds 1.54 electrons, and the two across it 1.76 each on average; O7's p orbital along the axis of Vzz holds 1.54 electrons, and the two across it 1.77 each on average. These counts move charge from anions to cations, so they compare only between sites with like neighbours, and to about 0.03 electron. In our tests such counts followed large changes of a gradient, but not always those of about 10%.", "At Mo, P1 and P2, a coarser mesh of k-points may change the gradient by up to a quarter, or by 0.04 × 10²¹ V/m² where it is small.", "The remaining notes are on the crystal's structure and ground state.", "The crystal's relaxation began in space group C2/m with 12 atoms in the primitive cell, and didn't keep that symmetry.", "The crystal lies 8 meV per atom above another structure of this formula, one built by analogy with a form of SrTiP₂O₈, in space group C2/c.", "Its Eu has a moment of about 6 μB, which marks it as trivalent, or nearly so. The real trivalent ion has no moment in its ground state, since its orbital moment, which is left out here, cancels its spin. r²SCAN+U also puts its one empty majority-spin 4f level at or just above the Fermi level, which closes any real gap or makes it far too narrow.", "The electrons with a U may settle in several states, and this is the lowest that a search found in this cell.", "The ground state's Fermi level lies about 0.2 eV below a gap of about 3.1 eV, with 2 holes between them for every 24 atoms. r²SCAN puts europium's filled 4f states too high, which often closes a gap, and then makes its magnetic order unreliable. In that functional the crystal's electrons nearly fill whole bands, so the real one may well be a semiconductor."]}, "run_times": {"this_property": ["r²SCAN+U single point with electric field gradients, 2 runs (48 atoms, spin-polarised): 31 min (100 k-points) and 58 min (180 k-points) on 32 vCPUs (Intel Xeon).", "r²SCAN+U single point, with its SCF unconverged (48 atoms, 256 k-points, spin-polarised): 28 min on 32 vCPUs (AMD EPYC).", "r²SCAN+U single point, out of memory (48 atoms, 256 k-points, spin-polarised): 6 s on 32 vCPUs (AMD EPYC).", "r²SCAN+U single point (48 atoms, 256 k-points, spin-polarised): 35 min on 32 vCPUs (AMD EPYC).", "Together these used 81 vCPU-hours."]}}